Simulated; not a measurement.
{"formula": "WCoPt2", "space_group": "I4/mmm", "property": "Bader charges", "method": {"name": "r²SCAN, with Bader's analysis of the density", "program": "our DFT code", "known_error": "In our tests on over 100 crystals, our DFT code's and VASP's mean charges of an element differed by 0.01 e in the median, and by about 0.3 e at most, in perchlorates, where our DFT code's match a calculation with all the electrons."}, "notes": ["A Bader charge is not an oxidation state: in a salt it's usually smaller, and in an alloy it also counts how the atoms share the space.", "Our own script averages the atoms' charges, and gives any maximum of the density on a bond between two like atoms of a non-metal or metalloid to those atoms.", "Electrons between the atoms, as in an electride, count as an atom's unless the density has a maximum there.", "The values leave out spin–orbit coupling.", "The remaining notes are on the crystal's structure and ground state.", "r²SCAN puts the magnetic metals Cr, Fe and Co too low in energy beside many of their compounds, so one that has been made can seem unstable, most of all where that element is among its competing phases.", "r²SCAN can give a metal moments that are too large, or that the real one lacks, and can choose the wrong order."], "caution": "The crystal's structure or ground state is in some doubt; see the notes after the results.", "structure": {"cell": {"a": 3.802, "c": 7.876}, "sites": [["W", "2a", 0, 0, 0], ["Co", "2b", 0, 0, 0.5], ["Pt", "4d", 0, 0.5, 0.25]], "relaxed_in": "r²SCAN", "starting_structure": "a calculated one from the Alexandria database"}, "values": {"mean_charges_e": {"W": 1.13, "Co": 0.3, "Pt": -0.72}, "mean_basin_volumes_Å3": {"W": 13.3, "Co": 10.4, "Pt": 16.6}}, "ground_state": {"method": "r²SCAN", "program": "our DFT code", "energy_above_hull_meV_per_atom": 105, "magnetic_order": "antiferromagnetic"}, "notes_on_the_results": {"notes": ["The remaining notes are on the crystal's structure and ground state.", "In its magnetic order, a distortion strains the crystal by up to 1.2% and shifts atoms by up to 0.01 Å, which is averaged out in the structure that is given."]}, "run_times": {"this_property": ["Our DFT code, r²SCAN single point with Bader charges (8 atoms, 810 k-points, spin-polarised): 86 s on 16 vCPUs (Intel Xeon)."]}}